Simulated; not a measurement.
{"series": "Ions by the loss of NtBu from M(NtBu)(NMe2), in the gas", "what_changes": "the central atom, M", "about": "These values are gathered from the members' own records, and the series may have further members that aren't given here. A pair of members is compared in the methods that have both. The methods disagree on it if two put it in opposite orders, each by more than any stated margin, and it's otherwise too close to tell if one is within that margin. Signs are counted likewise. A percentage is null where the mean size is within the margin. Agreement between methods doesn't show that they're right.", "quantities": [{"quantity": "the threshold at 0 K of dissociative attachment, with the electron on what is lost, in eV", "methods_and_checks": ["A threshold is the least energy that an electron has to bring for the parts at rest, with no barrier or resonance calculated, and a negative one means that the step gives out energy. Single points in PySCF, in a triple-zeta basis with diffuse functions (quadruple zeta for CCSD(T)), on ωB97X-D3(BJ) structures, with a shared spin–orbit shift and, unless the value is vertical, zero-point energy. A member may never have been made. Each ion has the lowest form that any start reached. Other isomers weren't searched for, and may lie lower. Thresholds of attachment aren't checked against measurements."], "members": [{"member": "e⁻ + Ta(NtBu)(NMe2) → Ta(NMe2) + NtBu⁻", "note": "In the reference determinant of B2GP-PLYP-D3(BJ), Ta(NMe2) is a mixture of spins (⟨S²⟩ is 2.19, against 2.00 for a pure triplet), which makes B2GP-PLYP-D3(BJ) less sure.", "ωB97M-V": 5.49, "PBE0-D3(BJ)": 5.6, "r²SCAN-D4": 5.48, "B2GP-PLYP-D3(BJ)": 6.04}, {"member": "e⁻ + Mo(NtBu)(NMe2) → Mo(NMe2) + NtBu⁻", "ωB97M-V": 4.33, "PBE0-D3(BJ)": 4.36, "r²SCAN-D4": 4.33, "B2GP-PLYP-D3(BJ)": 4.83}, {"member": "e⁻ + W(NtBu)(NMe2) → W(NMe2) + NtBu⁻", "note": "ωB97M-V lies 0.36 eV outside the other functionals' range for this value, so the main value is unsure. In smaller compounds of transition metals where it did so, CCSD(T) usually lay towards the others. The doublet of W(NtBu)(NMe2) lies too close to its quartet to be sure of its spin.", "ωB97M-V": 4.83, "PBE0-D3(BJ)": 5.19, "r²SCAN-D4": 5.25, "B2GP-PLYP-D3(BJ)": 5.32}], "agreement": {"margin": 0.05, "all methods": {"on_each_member's_sign": {"agree": 3, "disagree": 0}, "on_each_pair's_order": {"agree": 3, "disagree": 0}}, "PBE0-D3(BJ) against ωB97M-V": {"on_each_member's_sign": {"agree": 3, "disagree": 0}, "on_each_pair's_order": {"agree": 3, "disagree": 0}, "mean_difference": 0.167, "mean_absolute_difference_as_percent_of_the_mean_size": 3.4, "mean_absolute_difference_in_changes_between_members_as_percent_of_their_mean_size": 28.4}, "r²SCAN-D4 against ωB97M-V": {"on_each_member's_sign": {"agree": 3, "disagree": 0}, "on_each_pair's_order": {"agree": 3, "disagree": 0}, "mean_difference": 0.137, "mean_absolute_difference_as_percent_of_the_mean_size": 2.9, "mean_absolute_difference_in_changes_between_members_as_percent_of_their_mean_size": 37.1}, "B2GP-PLYP-D3(BJ) against ωB97M-V": {"on_each_member's_sign": {"agree": 3, "disagree": 0}, "on_each_pair's_order": {"agree": 3, "disagree": 0}, "mean_difference": 0.513, "mean_absolute_difference_as_percent_of_the_mean_size": 10.5, "mean_absolute_difference_in_changes_between_members_as_percent_of_their_mean_size": 5.2}}}, {"quantity": "the threshold at 0 K of dissociative ionisation, in eV", "methods_and_checks": ["A threshold is the least energy that an electron has to bring for the parts at rest, with no barrier or resonance calculated, and a negative one means that the step gives out energy. Single points in PySCF, in a triple-zeta basis with diffuse functions (quadruple zeta for CCSD(T)), on ωB97X-D3(BJ) structures, with a shared spin–orbit shift and, unless the value is vertical, zero-point energy. A member may never have been made. Each ion has the lowest form that any start reached. Other isomers weren't searched for, and may lie lower. The check that follows covers only the members that are marked as within it. On 16 measured thresholds of dissociative ionisation (of halomethanes, three hydrides and three carbonyls), ωB97M-V is off by a mean of 0.25 eV (2.1%), which passes the limit of 3% that was set beforehand, as do its trends."], "members": [{"member": "e⁻ + Ta(NtBu)(NMe2) → Ta(NMe2)⁺ + NtBu + 2 e⁻", "note": "The doublet of Ta(NMe2)⁺ lies too close to its quartet to be sure of its spin.", "ωB97M-V": 12.43, "PBE0-D3(BJ)": 12.15, "r²SCAN-D4": 12.13, "B2GP-PLYP-D3(BJ)": 12.79}, {"member": "e⁻ + Mo(NtBu)(NMe2) → Mo(NMe2)⁺ + NtBu + 2 e⁻", "ωB97M-V": 10.74, "PBE0-D3(BJ)": 10.65, "r²SCAN-D4": 10.68, "B2GP-PLYP-D3(BJ)": 11.21}, {"member": "e⁻ + W(NtBu)(NMe2) → W(NMe2)⁺ + NtBu + 2 e⁻", "note": "The doublet of W(NtBu)(NMe2) lies too close to its quartet to be sure of its spin.", "ωB97M-V": 11.67, "PBE0-D3(BJ)": 11.53, "r²SCAN-D4": 11.55, "B2GP-PLYP-D3(BJ)": 11.97}], "agreement": {"margin": 0.05, "all methods": {"on_each_member's_sign": {"agree": 3, "disagree": 0}, "on_each_pair's_order": {"agree": 3, "disagree": 0}}, "PBE0-D3(BJ) against ωB97M-V": {"on_each_member's_sign": {"agree": 3, "disagree": 0}, "on_each_pair's_order": {"agree": 3, "disagree": 0}, "mean_difference": -0.17, "mean_absolute_difference_as_percent_of_the_mean_size": 1.5, "mean_absolute_difference_in_changes_between_members_as_percent_of_their_mean_size": 11.2}, "r²SCAN-D4 against ωB97M-V": {"on_each_member's_sign": {"agree": 3, "disagree": 0}, "on_each_pair's_order": {"agree": 3, "disagree": 0}, "mean_difference": -0.16, "mean_absolute_difference_as_percent_of_the_mean_size": 1.4, "mean_absolute_difference_in_changes_between_members_as_percent_of_their_mean_size": 14.2}, "B2GP-PLYP-D3(BJ) against ωB97M-V": {"on_each_member's_sign": {"agree": 3, "disagree": 0}, "on_each_pair's_order": {"agree": 3, "disagree": 0}, "mean_difference": 0.377, "mean_absolute_difference_as_percent_of_the_mean_size": 3.2, "mean_absolute_difference_in_changes_between_members_as_percent_of_their_mean_size": 10.1}}}, {"quantity": "the threshold at 0 K of dissociative attachment, with the electron on what remains, in eV", "methods_and_checks": ["A threshold is the least energy that an electron has to bring for the parts at rest, with no barrier or resonance calculated, and a negative one means that the step gives out energy. Single points in PySCF, in a triple-zeta basis with diffuse functions (quadruple zeta for CCSD(T)), on ωB97X-D3(BJ) structures, with a shared spin–orbit shift and, unless the value is vertical, zero-point energy. A member may never have been made. Each ion has the lowest form that any start reached. Other isomers weren't searched for, and may lie lower. Thresholds of attachment aren't checked against measurements."], "members": [{"member": "e⁻ + Ta(NtBu)(NMe2) → Ta(NMe2)⁻ + NtBu", "ωB97M-V": 5.61, "PBE0-D3(BJ)": 5.53, "r²SCAN-D4": 5.56, "B2GP-PLYP-D3(BJ)": 6.2}, {"member": "e⁻ + Mo(NtBu)(NMe2) → Mo(NMe2)⁻ + NtBu", "note": "In the reference determinant of B2GP-PLYP-D3(BJ), Mo(NMe2)⁻ is a mixture of spins (⟨S²⟩ is 6.49, against 6.00 for a pure quintet), which makes B2GP-PLYP-D3(BJ) less sure.", "ωB97M-V": 3.94, "PBE0-D3(BJ)": 4.15, "r²SCAN-D4": 4.22, "B2GP-PLYP-D3(BJ)": 4.56}, {"member": "e⁻ + W(NtBu)(NMe2) → W(NMe2)⁻ + NtBu", "note": "The doublet of W(NtBu)(NMe2) lies too close to its quartet to be sure of its spin.", "ωB97M-V": 4.7, "PBE0-D3(BJ)": 4.94, "r²SCAN-D4": 5.02, "B2GP-PLYP-D3(BJ)": 5.29}], "agreement": {"margin": 0.05, "all methods": {"on_each_member's_sign": {"agree": 3, "disagree": 0}, "on_each_pair's_order": {"agree": 3, "disagree": 0}}, "PBE0-D3(BJ) against ωB97M-V": {"on_each_member's_sign": {"agree": 3, "disagree": 0}, "on_each_pair's_order": {"agree": 3, "disagree": 0}, "mean_difference": 0.123, "mean_absolute_difference_as_percent_of_the_mean_size": 3.7, "mean_absolute_difference_in_changes_between_members_as_percent_of_their_mean_size": 19.2}, "r²SCAN-D4 against ωB97M-V": {"on_each_member's_sign": {"agree": 3, "disagree": 0}, "on_each_pair's_order": {"agree": 3, "disagree": 0}, "mean_difference": 0.183, "mean_absolute_difference_as_percent_of_the_mean_size": 4.6, "mean_absolute_difference_in_changes_between_members_as_percent_of_their_mean_size": 22.2}, "B2GP-PLYP-D3(BJ) against ωB97M-V": {"on_each_member's_sign": {"agree": 3, "disagree": 0}, "on_each_pair's_order": {"agree": 3, "disagree": 0}, "mean_difference": 0.6, "mean_absolute_difference_as_percent_of_the_mean_size": 12.6, "mean_absolute_difference_in_changes_between_members_as_percent_of_their_mean_size": 1.8}}}]}